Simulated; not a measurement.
{"formula": "Ca4SnBiH", "space_group": "Cmcm", "property": "Mössbauer parameters", "of": {"nucleus": "119Sn"}, "method": {"name": "r²SCAN+rVV10", "program": "dft", "known_error": "In our tests its isomer shifts missed 27 measured ones by 0.12 mm/s on average, and its splittings were typically a quarter off, and too large for tin(II)."}, "notes": ["The parameters are for atoms at rest. Velocities are for the γ ray of 23.87 keV. The splitting has the sign of eQVzz, for the excited level's tabulated quadrupole moment Q of −132 mb (Stone, IAEA, INDC(NDS)-0833, 2021).", "The isomer shift is against CaSnO₃ or SnO₂, from the density at the nucleus by a straight line that is fitted to the measured shifts of 27 sites. How well it ranks similar crystals hasn't been tested.", "Spin–orbit coupling is left out, which can move the gradients at and beside Sn and Bi. In our tests it moved some heavy elements' by next to nothing, and Bi's in Bi₂Se₃ by over half.", "The remaining notes are on the crystal's structure and ground state.", "Without spin–orbit coupling, the gap in r²SCAN+rVV10 of a compound of Pb, Bi or Po can be far wider than the real one, as it is in PbTe and Bi₂Te₃."], "values": {"sites": {"Sn": {"isomer_shift_mm_per_s": 1.74, "quadrupole_splitting_mm_per_s": 0.4, "Vzz_1e21_V_per_m2": -4.44, "asymmetry": 0.68, "Vzz_axis": "along b (towards a neighbouring Ca)"}}}, "structure": {"cell": {"a": 6.708, "b": 17, "c": 6.685}, "sites": [["Ca", "4c", 0, 0.0669, 0.25], ["Ca", "4c", 0, 0.4229, 0.25], ["Ca", "8d", 0.25, 0.25, 0], ["Sn", "4c", 0, 0.88, 0.25], ["Bi", "4c", 0, 0.6143, 0.25], ["H", "4c", 0, 0.264, 0.25]], "relaxed_in": "r²SCAN+rVV10", "starting_structure": "a calculated one from the Alexandria database"}, "ground_state": {"method": "r²SCAN+rVV10", "program": "dft", "energy_above_hull_meV_per_atom": 17, "magnetic_order": "none"}, "notes_on_the_results": {"notes": ["By Löwdin's projections, Sn's valence shell holds 1.44 s and 3.75 p electrons, of which the p orbital along the axis of Vzz holds 1.27 electrons, and the two across it 1.24 each on average. These counts move charge from anions to cations, so they compare only between sites with like neighbours, and to about 0.03 electron. In our tests an imbalance of under 0.2 electron followed the gradient poorly. In a few test crystals an s electron was worth about +3.6 mm/s of shift, and a p electron −0.4.", "The remaining notes are on the crystal's structure and ground state.", "Spin–orbit coupling takes the ground state's density of states at the Fermi level from 0.00 to 0.04 per eV per atom."]}, "run_times": {"this_property": ["r²SCAN+rVV10 single point with electric field gradients (14 atoms, 120 k-points): 8 s on 16 vCPUs (Intel Xeon).", "r²SCAN+rVV10 single point (14 atoms, 120 k-points): 10 s on 16 vCPUs (Intel Xeon).", "Together these used 4.8 vCPU-minutes."]}}